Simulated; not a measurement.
{"formula": "Sc3MgN", "space_group": "Cm", "property": "magnetic ground state among collinear orders", "method": {"name": "r²SCAN", "program": "dft", "known_error": "On metals with no moment on V to Ni or in an f shell in our tests, it told rightly whether a magnet has a net moment or is an antiferromagnet in 4 of 7, gave moments to 7 of 18 that have no magnetic order, and made weak magnets' moments several times too large. Its competing phases and elements may have used any of our builds. Put on one zero, their energies agreed within 0.13 meV per atom in nine of ten, but about one magnetic run in fifty ended in another state."}, "notes": ["The moments are spins alone, and a site's is that within a sphere whose radius is about 0.4 of its atom's shortest bond.", "A label such as Sc1 counts that element's sites, in the structure's order."], "caution": "Some of these results are doubtful; see the notes after them.", "structure": {"cell": {"a": 21.278, "b": 3.22, "c": 5.574, "beta": 94.37}, "sites": [["Sc", "2a", 0, 0, 0], ["Sc", "2a", 0.1145, 0, 0.6966], ["Sc", "2a", 0.2475, 0, 0.403], ["Sc", "2a", 0.3687, 0, 0.0987], ["Sc", "2a", 0.4984, 0, 0.4958], ["Sc", "2a", 0.6146, 0, 0.2009], ["Mg", "2a", 0.7428, 0, 0.9084], ["Mg", "2a", 0.8722, 0, 0.6037], ["N", "2a", 0.0579, 0, 0.3502], ["N", "2a", 0.5595, 0, 0.8482]], "relaxed_in": "r²SCAN", "starting_structure": "a calculated one from the Alexandria database"}, "values": {"magnetic_order": "ferrimagnetic", "kind_of_order_is_decided_in_this_method": false, "net_moment_μB_per_formula_unit": 0.7, "magnetisation_T": 0.086, "site_moments_μB": {"Sc1": 0.16, "Sc2": [0.06, 0.01], "Sc3": [0.21, -0.31], "Sc4": [0.46, 0.25], "Sc5": 0.11, "Mg2": 0.04}, "spin_polarisation_at_fermi_level_percent": -4, "list_of_orders": [{"order": "spins opposed in all of the Sc3–Sc4 pairs at 3.20 Å, none of the Sc3–Sc3 pairs at 3.23 Å, all of the Sc3–Sc4 pairs at 4.50 Å, all at 4.54 Å and none of the Sc4–Sc4 pairs at 5.57 Å (0.3 μB on only 2/3 of the Sc)", "energy_meV_per_magnetic_atom": -1.4}, {"order": "parallel spins on Sc4 (0.4 μB on only 1/3 of the Sc)", "energy_meV_per_magnetic_atom": 0}, {"order": "spins opposed in none of the Sc3–Sc4 pairs at 3.20 Å, all of the Sc3–Sc3 pairs at 3.23 Å, all of the Sc3–Sc4 pairs at 4.50 Å and all at 4.54 Å (0.2 μB on only 2/3 of the Sc)", "energy_meV_per_magnetic_atom": 2.5}]}, "ground_state": {"method": "r²SCAN", "program": "dft", "energy_above_hull_meV_per_atom": 62}, "notes_on_the_results": {"notes": ["By their coarse meshes of k-points, the list's energies can be several meV off.", "The polarisation is averaged over about 0.1 eV, and is negative since it favours the minority spin.", "The crystal lies 62 meV per atom above another structure of this formula, one from Alexandria in space group Pm-3m.", "The magnetic order is undecided, since the lowest states are too close to rank with confidence. One of them has opposed spins and no net moment, and the values are for another. Spins are opposed in all of the Sc3–Sc4 pairs at 3.19 Å and in none of the Sc4–Sc4 pairs at 3.22 Å. DFT often gives a metal weak moments that the real one lacks, so this one's may not be real.", "This is the lowest state found from ten collinear starts. The list's distances and energies, per magnetic atom, are from rougher runs with fewer k-points, on the structure relaxed from parallel spins. The order that ends lowest has half of Sc3–Sc4 at 3.20 Å, all of Sc3–Sc3 at 3.23 Å, half of Sc3–Sc4 at 4.50 Å, half at 4.54 Å and none of Sc4–Sc4 at 5.57 Å opposed. With the two compared states relaxed and with the full k-points, this state lies 2.7 meV per magnetic atom below the state whose large Sc spins are parallel. The order that is lowest in the list ends 0.2 meV per magnetic atom above this one. The list leaves out further states, from +2.8 up. The atoms that count as magnetic here are 1/4 of the Sc."]}}